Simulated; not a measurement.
{"formula": "Np2AuSb4", "space_group": "P-4m2", "property": "orbital make-up of the electronic states", "method": {"name": "r²SCAN+rVV10, with Löwdin's projections of the states", "program": "our DFT code", "known_error": "In our tests on 61 crystals, our DFT code and VASP agreed within 0.05 eV on a centre and 1 point on a share nine times in ten, but another choice of orbitals often changes a share by 10 to 60% of itself, and typically moves a centre by 0.1 eV, or by 0.3 for an early metal's d and 0.7 for a metal's p."}, "notes": ["Our DFT code projects the states on free atoms' orbitals, made orthogonal by Löwdin's method, and our own script averages over energy, so counts and shares are approximate.", "A shell's centre is the mean energy of the middle 80% of its filled states, over all its element's atoms, and its marks are the means around their 10% and 90% points. Its count includes its share of the bonds, so a formally empty shell has one too.", "Energies are from the Fermi level, and states are counted down to −12 eV, or −17 for Np 6d, Sb 5s and Sb 5p. A shell may have gaps between its marks, so its centre is a mean and needn't be a level. Weight in a distant band can pull a mark far out, and the centre too.", "In reality the 5f states of Np are much changed by spin–orbit coupling and by correlation, which are left out, so their figures are only a rough guide.", "Densities of states are of both spins, and are converged to about 5%, except beside narrow peaks and in dips. Those at the Fermi level are averaged over about 0.1 eV, so beside a steep edge they take in its tail.", "The rest of the states lies in shells that aren't named, such as most elements' outer s, or in no orbital, as between the atoms. Most metals' empty p shells aren't projected on, so their neighbours' counts and shares take in part of that weight.", "The d shell of Np is wide enough to take in part of the neighbours' states, so its weight in the filled states and at the Fermi level can be too high.", "These states are calculated without spin–orbit coupling, which would split Au 5d and Sb 5p.", "The remaining notes are on the crystal's structure and ground state.", "A partly filled 5f shell has several states in r²SCAN, and a calculation can end in one that is up to 0.1 eV per atom above the lowest, with another gap and another ranking of the magnetic orders. In our tests, r²SCAN's volumes for metals with moments on uranium, plutonium or americium ran from 6% too small to 15% too large.", "The ground state's moments on neptunium are the spins alone, without the orbital moments that spin–orbit coupling brings. The real moments on neptunium, and their order, may be quite different, and in many such metals they vanish.", "DFT can miss strong correlation in the 5f bands of neptunium, so the real states at the Fermi level may be quite different.", "r²SCAN+rVV10 can give a metal moments that are too large, or that the real one lacks, and can choose the wrong order."], "caution": "The crystal's structure or ground state is in some doubt; see the notes after the results.", "structure": {"cell": {"a": 4.393, "c": 9.728}, "sites": [["Np", "2g", 0, 0.5, 0.2438], ["Au", "1a", 0, 0, 0], ["Sb", "1c", 0.5, 0.5, 0.5], ["Sb", "1d", 0, 0, 0.5], ["Sb", "2g", 0, 0.5, 0.8359]], "relaxed_in": "r²SCAN+rVV10", "starting_structure": "a calculated one from the Alexandria database"}, "values": {"filled_shells": {"Np 6d": {"electrons_per_atom": 2.5, "centre_eV": null, "lower_mark_eV": null, "upper_mark_eV": -0.6}, "Np 5f": {"electrons_per_atom": 4.2, "centre_eV": -0.72, "lower_mark_eV": -1.4, "upper_mark_eV": -0.3}, "Au 5d": {"electrons_per_atom": 9.6, "centre_eV": -5.13, "lower_mark_eV": -6.0, "upper_mark_eV": -3.5}, "Sb 5s": {"electrons_per_atom": 1.6, "centre_eV": -9.13, "lower_mark_eV": -10.8, "upper_mark_eV": -4.6}, "Sb 5p": {"electrons_per_atom": 3.3, "centre_eV": -2.56, "lower_mark_eV": -5.8, "upper_mark_eV": -0.7}}, "states_at_the_fermi_level_per_eV_per_atom": 0.59, "mean_states_per_eV_per_atom_in_ranges_from_the_fermi_level": {"−1.5 to 0 eV": 1.33, "−0.3 to 0 eV": 0.74, "0 to 0.3 eV": 0.45, "0 to 1.5 eV": 0.57}, "shares_at_the_fermi_level_percent": {"Sb 5p": 42, "Np 5f": 35, "Np 6d": 14, "Au 5d": 3, "Sb 5s": 2, "the rest": 4}, "states_at_the_fermi_level_per_eV_per_atom_of_its_element": {"Np 6d": 0.3, "Np 5f": 0.72, "Au 5d": 0.12, "Sb 5s": 0.023, "Sb 5p": 0.44}}, "ground_state": {"method": "r²SCAN+rVV10", "program": "our DFT code", "energy_above_hull_meV_per_atom": 0, "magnetic_order": "antiferromagnetic", "kind_of_order_is_decided_in_this_method": false}, "notes_on_the_results": {"notes": ["Part of Np 6d lies far down, among the s bands, which pull its lower mark down to −9.0 eV, and can pull its centre too, which comes out at −2.97 eV, so neither is given as a value.", "Within 1.5 eV of the Fermi level the density of states, per eV and atom and averaged over about 0.1 eV, is highest (2.51) at −0.65 eV. It stays above half of that from −1.03 to −0.38 eV. Within 1.5 eV of the Fermi level it is lowest (0.19) at +0.75 eV.", "The remaining notes are on the crystal's structure and ground state.", "The magnetic order is undecided, since the lowest states are too close to rank with confidence."]}, "run_times": {"this_property": ["Our DFT code, r²SCAN+rVV10 single point with density of states (7 atoms, 256 k-points, 1,575-point k-mesh for the density of states, spin-polarised): 3.3 min on 16 vCPUs (Intel Xeon)."]}}